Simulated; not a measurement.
{"material": "amorphous SiO₂/largely crystalline HfO₂ with an oxide layer of 75% Be and 25% Sr", "family": "dipole layers between amorphous silica and largely crystalline hafnia", "design": {"dopant": "Be", "codopant": "Sr", "share": 25}, "added_cations_1e14_per_cm2": {"Be": 5.44, "Sr": 1.81}, "method": "Learned potentials made this structure. NEP89 quenched the two films, and PET-MAD relaxed them, and then, with every mass set to 25 u, melted the middle of the stack at 5000 K, held it at 3200 K for 4.5 ps, cooled it to 1400 K in 9 ps and then to 100 K, and relaxed it. r²SCAN at 500 eV (PAW, Γ point, dipole correction) then relaxed it for up to 12 steps, towards 0.12 eV/Å. Atoms tagged 0 stayed where the potentials put them, and those tagged 2 moved as one body. The undoped stacks' and crystalline oxides' values were calculated beforehand in the DFT code, with the same PAW files. A threshold shift is the vacuum step of a blank, which is the same stack with a layer of HfO₂, less this stack's.", "check_against_measurements": "This method missed its check: for six elements, differences between mean shifts were 0.32 V off, where 0.25 was allowed and predicting no change gives 0.44. That supports a large change's direction, and not its size. The other quantities are unchecked. No measured shift was compared for Be. Measured with Sr alone, in other stacks: the most negative of five caps of unknown dose (Kirsch et al., Applied Physics Letters, 2008), whose shifts were 0.25 to 0.6 V in size (Sivasubramani et al., VLSI Symposium 2007).", "limits": "There is no silicon channel, gate metal or fixed charge, and the layer was put at the interface by hand. The potentials have no explicit long-range electrostatics. PET-MAD's energies favour large dipoles more than r²SCAN's do, so it probably exaggerates differences between layers. The slab's free faces can set its gap. The melt's height is fixed by an assumed volume for each oxide, which the added thickness mostly repeats.", "note": "This is one small glass. Its step scatters from glass to glass by 0.6 to 1.2 V, depending on the layer, so only the mean of many is a prediction. A state's shares are as the DFT code divides it among the atoms, and another division would give other shares.", "zero_of_the_shifts": "The blank only adds HfO₂ to HfO₂, which should shift nothing, yet its vacuum step lies 0.26 ± 0.05 V from that of the stack with no layer, for an unknown cause. So the zero of these shifts is unsure by about that much, and those from the blank were mostly more negative than the measured ones.", "threshold_shift_of_all_cells_V": {"mean": -0.321, "standard_error": 0.072, "cells": 128, "mean_from_the_stack_with_no_layer": -0.056}, "r2SCAN": {"vacuum_step_hafnia_less_silica_eV": -1.264, "slab_gap_eV": 4.533, "highest_filled_state_shares": {"O": 0.93, "Si": 0.0, "Hf": 0.05, "Be": 0.0, "Sr": 0.01}, "lowest_empty_state_shares": {"O": 0.4, "Si": 0.0, "Hf": 0.59, "Be": 0.0, "Sr": 0.0}, "threshold_shift_V": -0.013, "largest_force_left_eV_per_angstrom": 0.114, "dopants": {"Be": {"effective_coordination_number": 3.47, "oxygen_bond_angstrom": 1.617, "share_of_its_oxygens_on_Si": 0.47, "share_of_its_oxygens_on_Hf": 0.71}, "Sr": {"effective_coordination_number": 5.51, "oxygen_bond_angstrom": 2.493, "share_of_its_oxygens_on_Si": 0.5, "share_of_its_oxygens_on_Hf": 0.67}}, "Si_O_Si_bridges": 41, "oxygens_on_one_Si": 14, "O_O_bonds": 0}, "structure_from_the_learned_potentials": {"cell_angstrom": [10.5, 10.5, 28.0], "elements": "O O O O O O Si O Si Si Si O O O O O Si Si Si O O O O O O Si Si Si O O O Si O O O O Si O O O O Si O O O O Si Si O O Si Si O O Si O O O O O Si Si Si Si O O O Si O O O Si O O Hf O O Hf Hf Hf O O O Hf O O O O Hf O O O Hf O O Hf O O O O Hf O Hf O O Hf O O O O O O Hf Hf Hf O Hf Hf O O O Hf Hf O Hf O O O Hf O Hf O O O O O O O O Hf Hf O O Hf O Be Be Sr Be Be O O O O Be Sr O Be O O", "tags": "0100011001001011101011011001110111101000011011110111000011000001101010102222111211211221221221212221112212222111221111111222111212112121212222111111111111111111", "positions_angstrom": [[2.609, 7.785, 8.239], [7.197, 6.444, 12.172], [5.663, 5.964, 8.456], [4.306, 8.141, 6.29], [8.296, 1.01, 6.127], [7.266, 0.773, 12.736], [7.196, 4.958, 12.897], [8.242, 5.737, 7.451], [5.286, 4.387, 8.389], [10.006, 3.815, 11.862], [10.488, 8.053, 6.404], [6.395, 3.799, 7.38], [4.024, 1.244, 9.528], [2.153, 3.563, 5.67], [5.222, 3.897, 9.924], [0.903, 9.492, 9.709], [1.852, 5.386, 10.946], [8.825, 5.439, 5.964], [1.255, 7.978, 9.134], [3.838, 4.085, 7.728], [0.768, 9.947, 12.302], [1.401, 6.804, 10.265], [0.274, 1.742, 5.96], [5.746, 4.376, 12.414], [3.062, 8.231, 12.379], [6.728, 1.001, 6.457], [0.624, 3.317, 6.205], [2.2, 8.843, 15.708], [7.207, 8.896, 11.551], [9.06, 0.204, 10.657], [6.477, 1.127, 8.085], [5.362, 0.514, 9.096], [0.703, 4.948, 12.043], [4.965, 1.702, 13.997], [3.426, 5.324, 11.485], [6.797, 8.0, 7.475], [0.676, 3.237, 9.327], [1.538, 8.068, 5.887], [9.853, 0.628, 8.155], [2.889, 5.972, 6.215], [6.051, 10.086, 6.033], [7.54, 10.495, 11.312], [0.886, 1.651, 9.791], [4.785, 4.361, 5.311], [7.26, 0.887, 15.397], [1.895, 4.145, 9.884], [2.335, 9.574, 12.656], [10.416, 0.311, 9.641], [9.567, 6.902, 5.666], [9.87, 3.632, 10.229], [6.288, 0.763, 14.065], [8.061, 7.505, 11.257], [9.976, 4.324, 5.635], [4.895, 9.647, 8.355], [7.15, 6.618, 8.268], [6.222, 2.207, 5.474], [3.801, 8.563, 15.726], [1.982, 9.756, 14.337], [7.487, 4.775, 5.201], [0.604, 3.731, 7.759], [3.409, 4.463, 6.193], [5.507, 8.925, 7.037], [6.265, 3.812, 5.76], [4.529, 4.083, 11.382], [6.294, 0.422, 10.417], [0.049, 7.833, 8.056], [7.179, 5.0, 14.494], [2.859, 7.511, 6.655], [7.838, 7.011, 9.715], [9.984, 9.557, 6.056], [8.53, 4.241, 12.355], [9.77, 0.587, 6.548], [8.9, 3.635, 20.785], [1.907, 8.886, 20.791], [7.15, 10.299, 21.27], [3.65, 1.24, 22.799], [0.093, 5.001, 19.111], [0.559, 1.051, 13.857], [1.951, 3.698, 18.635], [5.402, 2.386, 22.373], [0.057, 1.442, 15.66], [7.229, 7.595, 14.758], [3.655, 8.931, 22.75], [10.294, 0.95, 17.531], [9.446, 9.69, 13.995], [1.903, 6.164, 20.982], [7.153, 6.49, 22.794], [0.351, 7.656, 18.616], [7.152, 5.049, 21.268], [1.902, 3.636, 20.787], [8.996, 4.989, 16.996], [5.405, 3.633, 20.786], [3.651, 10.298, 21.273], [7.51, 7.431, 19.05], [8.902, 8.884, 20.788], [8.05, 9.255, 15.363], [0.153, 6.49, 22.796], [5.4, 0.912, 20.984], [7.152, 1.241, 22.794], [4.672, 0.636, 16.585], [0.168, 6.223, 17.24], [8.39, 1.977, 17.813], [8.901, 2.387, 22.37], [3.653, 3.681, 22.744], [3.685, 7.751, 18.564], [1.904, 7.635, 22.374], [1.902, 0.913, 20.983], [0.151, 1.241, 22.797], [3.654, 6.488, 22.795], [2.394, 1.966, 14.137], [5.917, 6.613, 17.209], [4.368, 3.952, 15.789], [0.152, 10.3, 21.272], [3.652, 5.049, 21.268], [9.007, 8.642, 18.673], [0.206, 2.518, 18.638], [7.463, 6.151, 16.119], [3.661, 2.263, 15.73], [7.006, 4.32, 19.098], [0.137, 10.146, 19.133], [5.779, 9.741, 14.368], [5.403, 7.636, 22.37], [1.902, 2.386, 22.372], [0.151, 8.932, 22.748], [5.757, 8.185, 18.606], [5.41, 2.088, 18.456], [7.078, 10.069, 19.128], [8.902, 0.91, 20.982], [2.137, 8.954, 18.732], [5.4, 8.884, 20.785], [6.708, 0.82, 17.532], [3.534, 10.422, 19.105], [5.403, 6.161, 20.98], [2.796, 2.14, 17.625], [7.149, 8.932, 22.744], [3.749, 4.52, 19.111], [7.152, 3.683, 22.746], [6.216, 9.275, 16.906], [0.149, 3.683, 22.743], [0.152, 5.051, 21.269], [8.903, 7.636, 22.373], [8.903, 6.163, 20.982], [8.816, 10.037, 17.145], [8.883, 3.756, 18.655], [3.778, 2.693, 11.776], [3.602, 1.734, 13.074], [10.012, 9.02, 12.668], [5.247, 7.764, 13.103], [4.981, 9.629, 15.873], [3.501, 1.396, 10.904], [1.451, 7.411, 15.972], [10.388, 2.459, 12.667], [8.976, 7.565, 16.647], [1.6, 4.847, 17.04], [4.007, 1.17, 18.182], [3.69, 6.009, 16.72], [9.515, 7.851, 11.802], [5.52, 3.546, 19.188], [1.655, 9.828, 16.919], [3.174, 0.416, 12.153]]}, "structure_after_r2SCAN": {"cell_angstrom": [10.5, 10.5, 28.0], "elements": "O O O O O O Si O Si Si Si O O O O O Si Si Si O O O O O O Si Si Si O O O Si O O O O Si O O O O Si O O O O Si Si O O Si Si O O Si O O O O O Si Si Si Si O O O Si O O O Si O O Hf O O Hf Hf Hf O O O Hf O O O O Hf O O O Hf O O Hf O O O O Hf O Hf O O Hf O O O O O O Hf Hf Hf O Hf Hf O O O Hf Hf O Hf O O O Hf O Hf O O O O O O O O Hf Hf O O Hf O Be Be Sr Be Be O O O O Be Sr O Be O O", "tags": "0100011001001011101011011001110111101000011011110111000011000001101010102222111211211221221221212221112212222111221111111222111212112121212222111111111111111111", "positions_angstrom": [[2.609, 7.785, 8.239], [7.337, 6.539, 12.161], [5.663, 5.964, 8.456], [4.306, 8.141, 6.29], [8.296, 1.01, 6.127], [7.456, 0.957, 12.588], [7.282, 5.064, 12.883], [8.242, 5.737, 7.451], [5.286, 4.387, 8.389], [10.053, 3.883, 11.824], [10.488, 8.053, 6.404], [6.395, 3.799, 7.38], [4.052, 1.326, 9.445], [2.153, 3.563, 5.67], [5.291, 3.935, 9.927], [0.972, 9.537, 9.62], [1.891, 5.439, 10.927], [8.825, 5.439, 5.964], [1.263, 8.0, 9.119], [3.838, 4.085, 7.728], [0.941, 10.023, 12.117], [1.419, 6.853, 10.266], [0.274, 1.742, 5.96], [5.81, 4.532, 12.399], [3.261, 8.337, 12.23], [6.728, 1.001, 6.457], [0.624, 3.317, 6.205], [2.503, 9.048, 15.53], [7.305, 8.976, 11.522], [9.135, 0.234, 10.601], [6.477, 1.127, 8.085], [5.362, 0.52, 9.081], [0.738, 5.022, 12.026], [5.161, 1.835, 13.835], [3.466, 5.402, 11.444], [6.797, 8.0, 7.475], [0.704, 3.277, 9.321], [1.538, 8.068, 5.887], [9.853, 0.628, 8.155], [2.889, 5.972, 6.215], [6.051, 10.086, 6.033], [7.615, 10.57, 11.229], [0.932, 1.695, 9.757], [4.785, 4.361, 5.311], [7.513, 1.16, 15.236], [1.919, 4.193, 9.872], [2.5, 9.664, 12.482], [10.485, 0.347, 9.607], [9.567, 6.902, 5.666], [9.896, 3.7, 10.198], [6.526, 0.967, 13.934], [8.157, 7.59, 11.207], [9.976, 4.324, 5.635], [4.895, 9.647, 8.355], [7.15, 6.618, 8.268], [6.222, 2.207, 5.474], [4.11, 8.789, 15.513], [2.175, 9.88, 14.15], [7.487, 4.775, 5.201], [0.604, 3.731, 7.759], [3.409, 4.463, 6.193], [5.507, 8.925, 7.037], [6.265, 3.812, 5.76], [4.6, 4.199, 11.369], [6.295, 0.426, 10.403], [0.049, 7.833, 8.056], [7.301, 5.148, 14.479], [2.859, 7.511, 6.655], [7.861, 7.049, 9.692], [9.984, 9.557, 6.056], [8.578, 4.276, 12.346], [9.77, 0.587, 6.548], [9.255, 3.934, 20.582], [2.262, 9.185, 20.589], [7.505, 10.599, 21.067], [4.005, 1.539, 22.596], [0.434, 5.296, 18.919], [0.744, 1.143, 13.722], [2.296, 3.965, 18.441], [5.757, 2.686, 22.17], [0.279, 1.639, 15.492], [7.516, 7.768, 14.638], [4.011, 9.23, 22.547], [10.556, 1.232, 17.376], [9.67, 9.87, 13.84], [2.258, 6.463, 20.779], [7.508, 6.79, 22.591], [0.691, 7.941, 18.413], [7.507, 5.348, 21.066], [2.258, 3.935, 20.585], [9.352, 5.231, 16.795], [5.76, 3.932, 20.583], [4.006, 10.598, 21.071], [7.834, 7.712, 18.881], [9.257, 9.183, 20.585], [8.3, 9.45, 15.238], [0.508, 6.789, 22.594], [5.756, 1.211, 20.782], [7.507, 1.54, 22.592], [4.965, 0.874, 16.427], [0.498, 6.476, 17.062], [8.702, 2.248, 17.649], [9.256, 2.686, 22.167], [4.008, 3.981, 22.541], [3.995, 8.009, 18.379], [2.259, 7.934, 22.171], [2.258, 1.213, 20.781], [0.506, 1.541, 22.594], [4.009, 6.788, 22.592], [2.586, 2.076, 14.03], [6.214, 6.868, 17.083], [4.554, 4.19, 15.509], [0.507, 10.6, 21.07], [4.008, 5.348, 21.065], [9.336, 8.908, 18.49], [0.53, 2.813, 18.438], [7.753, 6.364, 16.02], [3.906, 2.48, 15.542], [7.349, 4.602, 18.866], [0.476, 10.428, 18.933], [6.092, 9.931, 14.258], [5.758, 7.935, 22.167], [2.257, 2.686, 22.169], [0.506, 9.231, 22.545], [6.069, 8.453, 18.461], [5.734, 2.381, 18.255], [7.416, 10.354, 18.944], [9.257, 1.21, 20.779], [2.47, 9.227, 18.541], [5.756, 9.183, 20.582], [7.02, 1.097, 17.357], [3.895, 10.685, 18.909], [5.758, 6.46, 20.777], [3.108, 2.383, 17.459], [7.505, 9.232, 22.542], [4.098, 4.793, 18.889], [7.507, 3.983, 22.543], [6.518, 9.526, 16.753], [0.504, 3.982, 22.54], [0.507, 5.35, 21.067], [9.258, 7.935, 22.17], [9.258, 6.462, 20.78], [9.112, 10.297, 16.967], [9.229, 4.029, 18.461], [3.86, 2.804, 11.722], [3.76, 1.813, 12.974], [10.164, 9.16, 12.504], [5.412, 7.92, 13.107], [5.277, 9.867, 15.739], [3.584, 1.533, 10.826], [1.77, 7.622, 15.794], [10.5, 2.523, 12.564], [9.267, 7.818, 16.498], [1.925, 5.1, 16.855], [4.341, 1.424, 17.971], [4.017, 6.239, 16.535], [9.627, 7.963, 11.691], [5.868, 3.835, 18.983], [2.003, 10.061, 16.72], [3.318, 0.527, 12.036]]}, "run_times": ["melt and quench of 2 cells with the learned potential PET-MAD, 64 runs (160 atoms): 2,404 to 5,234 s each on 4 vCPUs (AMD EPYC, Intel Xeon).", "r²SCAN relaxation, 128 runs (160 atoms): 104 to 851 s each on 16 vCPUs (AMD EPYC, Intel Xeon).", "HSE06 single point, 4 runs (160 atoms): 372 to 573 s each on 16 vCPUs (AMD EPYC, Intel Xeon)."]}